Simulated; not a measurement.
{"property": "binding energies and charge levels of a defect pair", "host": "germanium", "formula": "Ge", "space_group": "Fd-3m", "defect": "Bi on a site of Ge next to In on a site of Ge", "symbol": "Bi_Ge–In_Ge", "method": "The defects' values and the gaps are calculated by DFT, and not measured. The main ones are the hybrid HSE06's, with r²SCAN's beside them where those were obtained. The program is the DFT code, a plane-wave PAW code, at 420 eV, with one mean-value k-point in each supercell. In every functional the cell is held at r²SCAN's lattice, and the host's sites and the distances between them are r²SCAN's. At each charge r²SCAN relaxed many starts in the small cell (sites, bonds made or broken, spins and random moves), and the best of those in the main cell. HSE06 then relaxed the best few at the charges that might be stable, with further starts where a carrier might settle on one atom. In the main cell the lowest states' energies add r²SCAN's change from that k-point to a 2×2×2 mesh. Charged cells have Kumagai and Oba's correction (Phys. Rev. B 89, 195205), by our own code, with the static permittivity. Band edges are the perfect crystal's in the same functional, a hybrid's from a coarse mesh plus r²SCAN's change to a fine one, and they aren't shifted to the measured gap. As a check of the size, r²SCAN's lowest structures were relaxed again in the large cell. There is no spin–orbit coupling, dispersion term or vibrational energy. Each run's spin is collinear and fixed. Open shells with no net spin were tried only on dangling bonds in a covalent crystal, or where some moments had turned over by themselves. Holes on separate anions were mostly tried only with parallel spins, so their net spin is undecided.", "known_error": "Against 60 measured levels of pairs, most of them in Si and none a deep one in an oxide, this method's HSE06 missed by 0.09 eV on average and by at most 0.42, so close levels or spins may be in the wrong order, and 14 of the 60 came out metastable or at or beyond a band's edge. Against 18 measured binding energies HSE06 missed by 0.21 eV on average and by at most 0.74, nearly always binding too strongly. Other functionals' values weren't checked against measurements. Levels in wide-gap oxides and nitrides are probably less sure, since they move with the share of exact exchange. The large cell moved about 95% of r²SCAN's levels and bindings by 0.09 eV or less, though it tends to move a layered host's further. Searching 61 defects again, with three times the random moves, found a lower state in HSE06 for 5 of them, by 0.2 to 0.5 eV, and at 7 of 183 stable charges.", "definitions": "The two parts are nearest neighbours of their kinds of site, and an interstitial lies beside its partner or on an atom beside it. A binding energy is the separate parts' energy less the pair's, so it's positive where they attract. At a fixed charge the parts share it in the cheapest way that their counted states allow, which may leave a hole (h⁺) or an electron (e⁻) to the crystal. At a given Fermi level each has its own stable charge, and electrons come and go at that level. A neutral defect is the lowest of its neutral state and its charged ones with their carriers given to the crystal, at the band's edge or self-trapped. Each charge has the lowest sites, shape and spin that were found for it, so a level may join states on unlike sites. Levels are thermodynamic. Stable charges, structures and unlabelled values are HSE06's. A level at or just beyond an edge is of a localised state, and may lie inside the real gap, above all where HSE06's is too narrow. Another functional's values are for the same charges, from its own valence band, and may lie outside its own gap. They're left out where no such state was obtained in it, or its lowest isn't counted. A state isn't counted if a carrier has over 30% of its weight spread on the far half of the atoms, so shallow, hydrogen-like levels are missing, and such a donor or acceptor shows as charged across the gap. Nor is one in which the host breaks down at an extreme charge, by joining its anions with more holes than the parts bring or by further atoms leaving their sites, though most that have a milder charge's shape do count, as do most pairs with v_O at +2. Such states weren't searched in full. A state's energy is its cell's less the perfect cell's, with its electrons exchanged at the valence band's top and no reservoir for its atoms. Its nearest atoms are in Å from its middle. An atom's moment is the spin in its share of the cell, which can be a neighbour's dangling bond's. A small v is a vacancy.", "notes_with_values_in_HSE06_unless_they_name_another_method": [], "band_gap_eV": {"HSE06": 0.75, "r2SCAN": 0.35}, "binding_energies": {"at_fixed_charge": [{"reaction": "Bi_Ge(+1) + In_Ge(-1) → Bi_Ge–In_Ge(0)", "binding_eV": {"HSE06": 0.41, "r2SCAN": 0.39, "r2SCAN_in_the_large_cell": 0.39}}], "by_fermi_level_in_HSE06": [{"fermi_level": "the valence band's top", "reaction": "Bi_Ge(+1) + In_Ge(-1) → Bi_Ge–In_Ge(0)", "binding_eV": {"HSE06": 0.41}}, {"fermi_level": "mid-gap", "reaction": "Bi_Ge(+1) + In_Ge(-1) → Bi_Ge–In_Ge(0)", "binding_eV": {"HSE06": 0.41}}, {"fermi_level": "the conduction band's bottom", "reaction": "Bi_Ge(+1) + In_Ge(-1) → Bi_Ge–In_Ge(0)", "binding_eV": {"HSE06": 0.41}}], "between_neutral_defects_in_HSE06": {"binding_eV": {"HSE06": 1.16}, "with_their_carriers_in_the_crystal": ["Bi_Ge(+1)", "In_Ge(-1)"]}, "further_apart_in_r2SCAN": {"charge": 0, "about": "Some pairings beyond nearest neighbours, on the nearest pair's kinds of site, each relaxed once at its spin, with no search. A negative energy means that it's bound more strongly.", "pairings": [{"sites_apart_Å": 4.01, "energy_above_the_nearest_pair_eV": {"r2SCAN": 0.18}}, {"sites_apart_Å": 4.71, "energy_above_the_nearest_pair_eV": {"r2SCAN": 0.17}}, {"sites_apart_Å": 5.68, "energy_above_the_nearest_pair_eV": {"r2SCAN": 0.23}}]}}, "stable_charges_in_HSE06": [0], "charge_transition_levels": [], "parts_alone": {"Bi_Ge": {"stable_charges_in_HSE06": [1], "charge_transition_levels": []}, "In_Ge": {"stable_charges_in_HSE06": [-1], "charge_transition_levels": []}}, "states": [{"method": "HSE06, with r²SCAN's change to the finer mesh in its energy", "charge": 0, "stable_for_fermi_levels_eV": [0.0, 0.75], "net_spin_μB": 0, "structure": "One In lies 0.33 Å from a 4-fold site of Ge, with 3 Ge at 2.54 Å and 1 Bi at 2.81 Å. One Bi lies on a 4-fold site of Ge, with 3 Ge at 2.67 Å and 1 In at 2.81 Å. Those two atoms are 2.81 Å apart.", "energy_eV": {"HSE06": -9408.921}, "of_which_Kumagai_Oba_correction_eV": 0, "nearest_atoms": ["In -0.81 0.81 -0.81", "Bi 0.81 -0.81 0.81", "Ge -2.14 -0.90 -2.14", "Ge -2.14 2.14 0.90", "Ge 0.90 2.14 -2.14", "Ge 2.35 0.72 2.35", "Ge 2.35 -2.35 -0.72", "Ge -0.73 -2.36 2.36"]}], "search": {"charges_tried": [-2, -1, 0, 1, 2], "r2SCAN_relaxations_in_the_small_cell": 217, "r2SCAN_relaxations_in_the_main_cell": 7, "HSE06_relaxations": 1}, "host_crystal": {"lattice": "relaxed in r²SCAN", "primitive_cell_Å": ["0.0000 2.8377 -2.8377", "-2.8373 -2.8377 0.0000", "0.0000 2.8377 2.8377"], "atoms_Å": ["Ge -2.1280 0.7094 -2.1283", "Ge -0.7093 2.1283 2.1283"], "static_permittivity_in_r2SCAN_xx_yy_zz": [17.6, 17.6, 17.6], "supercells": {"small": {"atoms": 64, "nearest_image_Å": 11.3}, "main": {"atoms": 216, "nearest_image_Å": 17.0, "matrix": [[3, 6, 3], [3, 0, 3], [3, 0, -3]], "k_point": [0.23, -0.23, -0.25]}, "large": {"atoms": 440, "nearest_image_Å": 23.7}}}, "run_times": ["search of many r²SCAN relaxations, four at a time, in the small cell, 9 runs (64 atoms): 621 to 1,717 s each on 16 vCPUs (AMD EPYC).", "r²SCAN relaxation, in the main cell: 79 s on 32 vCPUs (AMD EPYC).", "r²SCAN relaxation, in the main cell, 10 runs: 7 to 11 s each on one H100.", "HSE06 band edges, in the primitive cell (2 atoms): 10 s on 32 vCPUs (AMD EPYC).", "r²SCAN band edges, in the primitive cell, 2 runs (2 atoms): 6 to 20 s each on 32 vCPUs (AMD EPYC).", "HSE06 relaxation, in the main cell, 2 runs: 16 to 19 s each on one H100.", "r²SCAN single point, in the main cell on 2×2×2 k-points: 239 s on 32 vCPUs (AMD EPYC).", "r²SCAN single point, in the main cell on 2×2×2 k-points, 5 runs: 11 s each on one H100.", "r²SCAN single point, in the main cell: 5 s on one H100.", "r²SCAN relaxation, in the large cell, 2 runs: 14 to 18 s each on one H100."]}